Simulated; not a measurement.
{"formula": "Ti2IrPd2PtAl2", "space_group": "P-4m2", "property": "Bader charges", "method": {"name": "r²SCAN, with Bader's analysis of the density", "program": "our DFT code", "known_error": "In our tests on over 100 crystals, our DFT code's and VASP's mean charges of an element differed by 0.01 e in the median, and by about 0.3 e at most, in perchlorates, where our DFT code's match a calculation with all the electrons."}, "notes": ["A Bader charge is not an oxidation state: in a salt it's usually smaller, and in an alloy it also counts how the atoms share the space.", "Our own script averages the atoms' charges, and gives any maximum of the density on a bond between two like atoms of a non-metal or metalloid to those atoms.", "Electrons between the atoms, as in an electride, count as an atom's unless the density has a maximum there.", "The values leave out spin–orbit coupling."], "values": {"mean_charges_e": {"Ti": 1.57, "Ir": -2.37, "Pd": -1.14, "Pt": -2.19, "Al": 1.85}, "mean_basin_volumes_Å3": {"Ti": 9.2, "Ir": 25.0, "Pd": 18.9, "Pt": 24.4, "Al": 6.4}}, "structure": {"cell": {"a": 4.405, "c": 6.107}, "sites": [["Ti", "2g", 0, 0.5, 0.2455], ["Ir", "1a", 0, 0, 0], ["Pd", "1b", 0.5, 0.5, 0], ["Pd", "1d", 0, 0, 0.5], ["Pt", "1c", 0.5, 0.5, 0.5], ["Al", "2g", 0, 0.5, 0.7503]], "relaxed_in": "r²SCAN", "starting_structure": "a calculated one from the Open Quantum Materials Database"}, "ground_state": {"method": "r²SCAN", "program": "our DFT code", "energy_above_hull_meV_per_atom": 38, "magnetic_order": "none"}, "run_times": {"this_property": ["Our DFT code, r²SCAN single point with Bader charges (8 atoms, 720 k-points): 19 s on 4 vCPUs (AMD EPYC)."]}}